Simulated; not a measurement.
{"formula": "Sr6As2PN", "space_group": "P2_1/c", "property": "relaxed structure and formation energy", "method": {"name": "r²SCAN+rVV10", "program": "dft", "known_error": "On compounds with a large volume per atom in our tests, it missed measured formation enthalpies by 0.06 eV per atom and volumes by 1.7% on average. Its competing phases and elements may have used one too. Put on one zero, their energies agreed within 0.13 meV per atom in nine of ten, but about one magnetic run in fifty ended in another state."}, "notes": ["A learned potential took the relaxation's first steps, and DFT finished it. No distortion of lower symmetry was looked for, except any that an order of spins or orbitals brings, so the crystal may be unstable against one.", "The hull is built from a list of measured and predicted phases of these elements, in the same method. Most of those were relaxed by a learned potential and then loosely by DFT, which in a few left the potential's cell as it was.", "A label such as Sr1 counts that element's sites, in the structure's order.", "Our list of phases has no other structure of this formula, so none was compared.", "The gap in r²SCAN+rVV10 is typically 20 to 30% too narrow, by our tests."], "structure": {"cell": {"a": 7.318, "b": 7.755, "c": 12.783, "beta": 124.82}, "sites": [["Sr", "4e", 0.1521, 0.0492, 0.2658], ["Sr", "4e", 0.264, 0.6802, 0.0559], ["Sr", "4e", 0.385, 0.2084, 0.0612], ["As", "4e", 0.2698, 0.0694, 0.7492], ["P", "2a", 0, 0, 0], ["N", "2d", 0.5, 0, 0.5]], "relaxed_in": "r²SCAN+rVV10", "before_relaxation": {"source": "a calculated one from the Alexandria database", "space_group": "P2_1/c", "cell": {"a": 7.373, "b": 7.818, "c": 12.915, "beta": 124.79}, "sites": [["Sr", "4e", 0.1517, 0.0489, 0.2652], ["Sr", "4e", 0.263, 0.68, 0.0554], ["Sr", "4e", 0.3849, 0.2078, 0.0618], ["As", "4e", 0.2698, 0.0701, 0.7486], ["P", "2a", 0, 0, 0], ["N", "2d", 0.5, 0, 0.5]]}}, "values": {"formation_energy_eV_per_atom": -1.185, "energy_above_hull_meV_per_atom": 41, "cohesive_energy_eV_per_atom": 3.8, "band_gap_eV": 1.19, "gap_is_direct": true, "least_direct_gap_eV": 1.19, "density_g_per_cm3": 4.02, "volume_Å3_per_atom": 29.78, "magnetic_order": "none", "dimensions_of_bonding": 3, "is_polar": false, "nearest_neighbours_Å": {"Sr–N": 2.62, "Sr–P": 2.93, "Sr–As": 3.12}, "neighbours": {"Sr1": "1 N at 2.62 Å, 1 P at 2.93 Å and 2 As at 3.12 Å [SrNPAs₂, with angles of 89 to 141°]", "Sr2": "1 N at 2.62 Å, 1 P at 2.97 Å, 3 As (1 at 3.12, 1 at 3.45 and 1 at 3.72 Å) and 4 Sr (1 at 3.66, 1 at 3.74 and 2 at 3.76 Å)", "Sr3": "1 N at 2.68 Å, 1 P at 2.94 Å, 3 As (1 at 3.15, 1 at 3.43 and 1 at 3.73 Å) and 4 Sr at 3.65 to 3.85 Å", "As": "8 Sr at 3.12 to 3.73 Å", "P": "6 Sr (2 at 2.93, 2 at 2.94 and 2 at 2.97 Å)", "N": "6 Sr (4 at 2.62 and 2 at 2.68 Å)"}, "lowest_mixture_of_other_formulas": [{"formula": "Sr3AsN", "space_group": "Pnma", "share_of_atoms": 0.5, "formation_energy_eV_per_atom": -1.138, "structure_is_by_analogy": true}, {"formula": "Sr3As2", "space_group": "Pnma", "share_of_atoms": 0.25, "formation_energy_eV_per_atom": -1.357, "structure_is_by_analogy": true}, {"formula": "Sr3P2", "space_group": "I-42d", "share_of_atoms": 0.25, "formation_energy_eV_per_atom": -1.271, "structure_is_from": "the Materials Project"}], "energy_above_that_mixture_meV_per_atom": 41}, "notes_on_the_results": {"notes": ["The formation energy is relative to fcc Sr (ferromagnetic in r²SCAN+rVV10, unlike the real metal; the moments lower it by about 8 meV per atom), grey As, black P (measured enthalpies usually start from red P or else from white P, which lies higher) and N₂ molecules.", "No moments survive from a start with parallel spins.", "The band gap is direct, at Γ."]}, "run_times": {"relaxation_and_ground_state": ["The learned potential PET-MAD, first guess at the structure, which DFT may not use (20 atoms): 22 s on 4 vCPUs (AMD EPYC).", "r²SCAN+rVV10 single point, 2 runs (20 atoms): 13 s (18 k-points, spin-polarised) and 15 s (72 k-points) on 16 vCPUs (AMD EPYC).", "r²SCAN+rVV10 relaxation (20 atoms, 18 k-points, 4 steps): 12 s on 16 vCPUs (AMD EPYC).", "r²SCAN+rVV10 single point with band energies, 2 runs (20 atoms, 24 k-points): 17 s (bands at 53 k-points) and 24 s (bands at 25 k-points) on 16 vCPUs.", "Together these used 23 vCPU-minutes."]}}